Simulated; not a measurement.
{"formula": "Ti3O5", "space_group": "P2/c", "property": "surface energy and band edges", "of": {"face": "(1 0 -1)", "terminations": ["O, with Ti at 0.45 Å beneath it as cut", "O, with Ti at 0.38 Å beneath it as cut"]}, "method": {"name": "r²SCAN+U (U = 1.4 eV on Ti) on a slab", "program": "dft"}, "notes": ["The cut breaks 18.9 Ti–O (1.96 to 2.23 Å) bonds per nm², for the two new faces together.", "The slab's two sides differ, so its energy and stress are their means, and any pair of numbers is in the order of the terminations.", "In the slab, the orbitals that have a U started from the crystal's own filling. The free atoms were slightly shaken. The outer ions' other fillings weren't searched, and one may lie lower.", "The slab is bare and stoichiometric. A learned potential (PET-OMat) chose its cut and starting positions, from which r²SCAN+U relaxed it, with its middle held.", "The remaining notes are on the crystal's structure and ground state.", "r²SCAN+U can choose the wrong magnetic order, or give one to a crystal that really has none.", "A U can give moments to a compound with one d electron that really has none, as it does the metal SrVO₃, and VO₂, whose ions really pair."], "caution": "Some of these results are doubtful; see the notes after them.", "structure": {"cell": {"a": 7.153, "b": 5.14, "c": 10.041, "beta": 108.79}, "sites": [["Ti", "4g", 0.1577, 0.2355, 0.3833], ["Ti", "4g", 0.2519, 0.2498, 0.7544], ["Ti", "4g", 0.3424, 0.2535, 0.1193], ["O", "2e", 0, 0.9426, 0.25], ["O", "2f", 0.5, 0.5398, 0.25], ["O", "4g", 0.1231, 0.3973, 0.1758], ["O", "4g", 0.2195, 0.0819, 0.5667], ["O", "4g", 0.2851, 0.4054, 0.9464], ["O", "4g", 0.396, 0.092, 0.3345]], "relaxed_in": "r²SCAN+U (U = 1.4 eV on Ti)", "starting_structure": "a measured one from the Crystallography Open Database", "slab": {"atoms": 64, "thickness_A": 13.2, "surface_cell": {"a": 5.14, "b": 10.28, "gamma": 90.0}}}, "values": {"mean_surface_energy_J_per_m2": null, "ionisation_energy_eV": null, "electron_affinity_eV": null}, "ground_state": {"method": "r²SCAN+U", "program": "dft", "energy_above_hull_meV_per_atom": 0, "magnetic_order": "antiferromagnetic"}, "notes_on_the_results": {"notes": ["Those differ slightly, which adds to the error of any difference between the runs, and can by itself fail a check.", "The slab, or the cell that it's set against, may not have kept the crystal's state of spins and orbitals. So its figures are unreliable, and none is given as a value.", "The remaining notes are on the crystal's structure and ground state.", "Against the structure on which the magnetic orders were first compared, the lowest one's relaxation shifts atoms by up to 0.05 Å."], "on_the_method": {"known_error": "None applies, since it gives no value."}}, "run_times": {"this_property": ["The learned potential PET-OMat, first guess at the structure, which DFT may not use (32 atoms): 13 s on 4 vCPUs (AMD EPYC).", "The learned potential PET-OMat, screening and relaxations of candidate slabs, 4 runs: from 81 s (at most 96 atoms, 1 face) to 9.7 min (at most 200 atoms, 4 faces) on 16 vCPUs, summing to 21 min.", "r²SCAN+U single point, 16 runs (spin-polarised): from 43 s (32 atoms, 90 k-points) to 30 min (96 atoms, 24 k-points, cell with vacuum) on 16 vCPUs (AMD EPYC), summing to 63 min.", "r²SCAN+U relaxation in a fixed cell, 11 runs (spin-polarised): from 2.6 min (32 atoms, 96 k-points, 7 steps) to 11 min (64 atoms, 15 k-points, cell with vacuum, 9 steps) on 16 vCPUs (AMD EPYC), summing to 75 min.", "r²SCAN+U single point with band energies, 5 runs (spin-polarised): from 14 s (32 atoms, 24 k-points, bands at 1 k-point) to 6.4 min (96 atoms, 18 k-points, bands at 22 k-points, cell with vacuum) on 16 vCPUs (AMD EPYC), summing to 20 min.", "HSE06 single point with band energies (32 atoms, 24 k-points, bands at 5 k-points, spin-polarised): 3.5 min on 16 vCPUs (AMD EPYC).", "HSE06 single point, with its SCF unconverged, 4 runs (64 atoms, 8 k-points, spin-polarised, cell with vacuum): 15 to 46 min each on 16 vCPUs (AMD EPYC), summing to 1.9 h.", "r²SCAN+U single point (96 atoms, 18 k-points, spin-polarised, cell with vacuum): 59 min on 16 vCPUs (AMD EPYC).", "r²SCAN+U relaxation in a fixed cell, with its SCF unconverged (64 atoms, 15 k-points, spin-polarised, cell with vacuum): 21 min on 16 vCPUs (AMD EPYC).", "r²SCAN+U relaxation in a fixed cell (64 atoms, 15 k-points, spin-polarised, cell with vacuum, 15 steps): 2.9 h on 32 vCPUs (AMD EPYC).", "Together these used 192 vCPU-hours.", "These runs were for 6 cuts of its faces together."]}}